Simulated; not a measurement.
{"step": "Ni(CH2CHCH2)(Cp)* → Ni(cyclo[CCHCHCHCH])(CH2CHCH2)* + H*", "covered_by": "H*, 8 in the cell, or 7.6 a nm²", "abbreviations": {"Cp": "cyclopentadienyl, C5H5"}, "face": "δ-Ni₂Si(100)", "about": "Part of a network of reactions for the thermal atomic layer deposition of Ni2Si on itself. The slab was cut from the crystal at rev-vdW-DF2's lattice (a = 5.016, b = 3.715, c = 7.040 Å), and is 6.9 Å thick, with its lowest 44% of atoms held and Ni outermost. In rev-vdW-DF2 it had the lowest surface energy, by only 1 to 3%, of 57 endings of 9 low-index faces that aren't polar, each in its smallest cell, at chemical potentials midway between those of the film's equilibria with its two neighbouring solids. In rev-vdW-DF2's tests of this slab with Cl, CO and an adatom, a finer k-mesh than the energies' moved an energy of adsorption by up to 0.007 eV (0.5%), a wider cell (where the site was the same) by 0.009 eV (0.7%), and more held layers by 0.07 eV (5.0%), where the percentages are of those energies' mean size. The film is taken to be this form of the crystal, though it may grow in another, or be amorphous.", "method": "Plane-wave PAW DFT in our DFT code. rev-vdW-DF2 made the structures and vibrations, from starts that learned potentials proposed, and r²SCAN+rVV10, optB88-vdW and RPBE are single points on those structures. optB88-vdW is close kin to rev-vdW-DF2, so their agreement shows little. RPBE has no dispersion, so it binds large fragments too weakly, to the slab and to each other. A star marks what is adsorbed. Energies are electronic, with no zero-point energy unless they say so. PET-MAD ran with D3 dispersion. The slab is Ni48Si24, with its lowest 32 atoms held, in a cell of 1.05 nm² by 22.5 Å, with a dipole correction. Its k-mesh is 2×2 shifted for structures and 3×3 for energies, which are extrapolated from a Gaussian smearing of 0.2 eV. Each energy had a search for lower electronic states. rev-vdW-DF2's also tested for a magnet, and the other methods have spin only where it found one. In a bond or a structure the slab's atoms are marked (s) and the layer's (l), and z is from the slab's highest atom under the layer alone. Atoms count as bonded within 1.22 times the sum of their covalent radii plus 0.1 Å, and hollows of different stacking aren't told apart. Wavenumbers are with the slab held still, so by the reduced mass the stretch of a bond to one of its atoms is too low, by up to about half where that atom is much the lighter. The layer is held still too, so the stretch of a heavy atom's bond to one of its light atoms can be several times too low. The layer's copies are spectators, and whatever the equation names is added to them. Every structure has that same count, which stay whole on the slab but are arranged anew, and its energy is taken against the layer alone, as its own search arranged it, which needn't be the lowest way. What is added can squeeze the spectators into the rest of a small cell, which can cost more than on a wide face at this coverage. Only a metal atom that is added, bare or in a complex, may bond to spectators, and not if one of its ligands is their like. Any other bond to one counts as another species, and so as another step. Whether such a layer would form, or last at a process's temperature, isn't tested here. Each reactant and product is at its lowest found, in a cell of its own with the whole layer. But Ni(CH2CHCH2)(Cp)* was sought by landing the free molecule, so a lower form may lie behind a barrier. A path may pass through such a form, and the values still count from the given one.", "the_layer_alone_in_rev-vdW-DF2": {"copies_by_their_bonds": {"H to 2 Ni": 4, "H to 1 Ni and 1 Si": 4}}, "search": "The learned potential PET-MAD began 18 scans and 40 guesses with the bonds half made, tried tops in 32 further arrangements of the spectators, and refined the lowest. DFT tried 2 of its lowest paths, and a lower one may exist. Moves between sites, of the spectators too, are taken to be faster than the step.", "known_errors": ["Against 15 barriers of small molecules on Ru, Rh, Ir and NiAl, derived from measurements (three are those of functionals that match molecular beams, one of them RPBE), the mean absolute error was 0.41 eV (46% of the mean size) in rev-vdW-DF2, 0.50 (55%) in r²SCAN+rVV10, 0.35 (39%) in optB88-vdW and 0.16 (18%) in RPBE. On average rev-vdW-DF2 put the 7 from the gas 0.56 eV (77%) too low, the 5 splittings on the surface 0.29 eV (31%) too low and the 3 recombinations 0.28 eV (22%) too high. In rev-vdW-DF2, 29 differences between them of over 0.2 eV (0.87 on average) were 58% off, and 86% had the right sign. So rev-vdW-DF2 missed our pass mark (0.2 eV and 25%, with differences under 50% off and 85% right in sign). RPBE met it. Trends between faces are barely tested. No measured case had a halogen, a precursor or a large ligand, or was on Mo or a silicide.", "In all 26 whole reactions that were checked against tabulated enthalpies (of metal halides, carbonyls and RuO₄), all four methods put the way from the gaseous precursor to the film too far uphill, by a mean 1.6 to 1.9 eV a molecule (47% to 57% of the mean size). Their spread doesn't show this error, and how it's shared among the steps is unknown.", "That check is of clean faces. Among spectators only two values were checked, water's binding among O on Ru and CO's barrier to burning among O on Rh (with 0.44 of a layer, against the measured 0.5), and the mean absolute error was 0.18 eV (20% of the mean size) in rev-vdW-DF2, 0.33 (37%) in r²SCAN+rVV10, 0.18 (21%) in optB88-vdW and 0.27 (30%) in RPBE. These are too few for a pass.", "A lower arrangement may exist. A fragment that is no step's reactant has seldom had such a start.", "Of 161 random states and tops on covered faces, a search twice as long from another seed found one lower by over 0.1 eV for 29 (18%), by 1.12 eV at most, and only a higher one for 25. It found one for 1 of the 2 that had none.", "In 14 random cases with no spin in the narrower cells, VASP's r²SCAN+rVV10 gave the saddles' heights over their two ends within 0.008 eV of this program's on average (1.0% of their mean size), and 0.04 eV at worst."], "outcome": "The top is a saddle that was converged on DFT's forces, with a negative curvature along its mode. DFT relaxations from its two sides gave the structures before and after it. Those could stop at 0.05 eV/Å, so either may be a shelf and no true minimum. It's the highest point of a path of several stages, not all of which DFT followed.", "top_above_the_reactants_eV": {"covered": {"rev-vdW-DF2": 1.29, "r²SCAN+rVV10": 1.28, "optB88-vdW": 1.31, "RPBE": 1.29, "range": "0.03 eV, 2% of their mean size (0.03 eV without RPBE)"}, "clean": {"rev-vdW-DF2": 1.43, "r²SCAN+rVV10": 1.39, "optB88-vdW": 1.5, "RPBE": 1.56}}, "top_above_the_free_molecule_eV": {"covered": {"rev-vdW-DF2": -0.61, "r²SCAN+rVV10": -0.98, "optB88-vdW": -0.47, "RPBE": 1.56, "range": "2.54 eV, 281% of their mean size (0.51 eV without RPBE)", "signs": "differ, but only by RPBE's"}, "clean": {"rev-vdW-DF2": -1.83, "r²SCAN+rVV10": -2.17, "optB88-vdW": -1.6, "RPBE": 0.26}}, "rise_of_the_top_from_the_clean_face_eV": {"rev-vdW-DF2": 1.22, "r²SCAN+rVV10": 1.19, "optB88-vdW": 1.13, "RPBE": 1.3, "range": "0.17 eV, 14% of their mean size (0.09 eV without RPBE)", "signs": "agree"}, "entrance": "PET-MAD pressed the molecule through the layer onto the slab and lifted it off in several ways, and DFT relaxed only the highest point of the lowest one or two, with the height of its centre held and springs that keep its bonds from stretching far, which can raise it. A point whose layer then moved by over 0.8 Å is passed over, so the easiest way in may be lower. It lay 3.0 Å from the slab, and at -0.41 eV against the free molecule in rev-vdW-DF2. So no clear barrier over the gas was seen, but the potential may hide one further in.", "rates": {"about": "By transition-state theory, at kT/h over the highest in free energy of the top and the two sides, with no tunnelling, diffusion or count of equivalent paths. Where two fragments meet, a constant is per site, and is to be multiplied by both coverages. The adsorbate's atoms vibrate harmonically on a rigid slab, with imaginary modes and those under 50 cm⁻¹ raised to that, which understates the entropy of what is loosely bound. They leave out the layer's own vibrations and the entropy of its arrangements. The products apart have no energy here, so no rise to them is counted.", "°C": [200, 300, 400], "forward": {"rev-vdW-DF2_zero_point_change_to_the_top_eV": -0.16, "rev-vdW-DF2_prefactor_over_the_top_at_300_°C_per_s": "1.3e+13", "log10_rate_constant_per_s": {"rev-vdW-DF2": [0.9, 3.1, 4.7], "r²SCAN+rVV10": [1.0, 3.2, 4.8], "optB88-vdW": [0.8, 3.0, 4.6], "RPBE": [0.9, 3.1, 4.7], "range": [0.2, 0.2, 0.2], "range_without_RPBE": [0.2, 0.2, 0.2]}}, "from_the_gas": {"about": "Of an ideal gas that is trapped at every collision, and then either leaves or takes this step, on 15 sites a nm². It assumes a free way to where the path begins, which may be a ready hole in the layer, so the real chance may be orders of magnitude lower.", "collisions_per_site_and_s_at_10_Pa": [6300.0, 5700.0, 5300.0], "log10_chance_per_collision_if_the_way_in_is_free": {"rev-vdW-DF2": [0.0, -0.1, -0.5], "r²SCAN+rVV10": [0.0, 0.0, 0.0], "optB88-vdW": [-0.2, -0.8, -1.4], "RPBE": [-21.4, -18.6, -16.6], "range": [21.4, 18.6, 16.6], "range_without_RPBE": [0.2, 0.8, 1.4]}}}, "in_rev-vdW-DF2": {"apart": {"Ni(CH2CHCH2)(Cp)*": "Ni to 4 Ni and 2 Si; C to 2 Ni; C to 1 Ni (×5)", "H*": "H to 1 Ni and 1 Si"}, "along_the_path": {"before": {"eV_against_the_top_on_the_structures_mesh": -1.31, "parting_C10–H11_Å": 1.09, "bonded": "Ni to 3 Ni and 2 Si; C to 2 Ni; C to 1 Ni (×4)"}, "top": {"eV_against_the_top_on_the_structures_mesh": 0.0, "parting_C10–H11_Å": 1.87, "bonded": "Ni to 4 Ni and 2 Si; C to 2 Ni; H to 1 Ni (×2); C to 1 Ni (×3)"}, "after": {"eV_against_the_top_on_the_structures_mesh": -0.32, "parting_C10–H11_Å": 2.51, "bonded": "Ni to 4 Ni and 2 Si; C to 2 Ni; H to 1 Ni; C to 1 Ni (×3); H to 2 Ni"}}, "at_the_top": {"bonds_to_the_slab_Å": {"Ni1–Si(s)": [2.34, 2.35], "Ni1–Ni(s)": [2.57, 2.64, 2.69, 2.72], "C2–Ni(s)": [2.04, 2.25], "H3–Ni(s)": [1.83], "C5–Ni(s)": [2.22], "C10–Ni(s)": [1.91], "H11–Ni(s)": [1.47], "C18–Ni(s)": [2.08]}, "own_bonds_Å": {"C2–C5": 1.43, "Ni1–C7": 2.04, "C5–C7": 1.43, "Ni1–C12": 2.1, "C10–C12": 1.47, "C12–C14": 1.46, "C14–C16": 1.38, "C10–C18": 1.44, "C16–C18": 1.45}, "bader_charge_e": -0.55, "bader_charges_e": {"Ni1": 0.17, "C2": -0.23, "C5": -0.09, "C7": -0.13, "C10": -0.2, "C12": -0.13, "C14": -0.05, "C16": -0.04, "C18": -0.15}, "work_function_eV": {"the_layer_alone": 5.42, "with_it": 4.4}, "wavenumbers_cm-1": "556i 90 103 125 147 162 181 192 210 236 253 264 280 299 346 369 446 480 582 605 704 714 739 743 755 797 816 880 900 918 959 979 999 1003 1039 1044 1094 1136 1159 1196 1237 1281 1344 1354 1390 1455 1458 1918 2621 3030 3038 3043 3047 3062 3106 3119 3125", "to_the_nearest_spectators_Å": ["H9–H(l) 2.12", "H9–H(l) 2.24", "H3–H(l) 2.28"], "structure_Å": "Ni1 0.00 0.00 0.67; C2 -0.07 -3.43 1.57; H3 -1.08 -3.80 1.92; H4 0.70 -4.19 1.75; C5 0.23 -2.09 1.98; H6 1.25 -1.89 2.32; C7 -0.77 -1.09 2.21; H8 -0.66 -0.46 3.10; H9 -1.80 -1.39 2.02; C10 1.62 2.19 1.40; H11 1.39 4.05 1.34; C12 0.75 1.28 2.16; H13 -0.25 1.64 2.43; C14 1.60 0.62 3.13; H15 1.26 -0.09 3.89; C16 2.90 1.01 2.96; H17 3.77 0.66 3.52; C18 2.96 1.98 1.89; H19 3.76 2.73 1.80; Ni(s) -0.40 -0.50 -1.82; Ni(s) 1.26 1.38 -1.30; Si(s) -0.93 1.74 -0.59; Si(s) 1.79 -0.81 -0.63; Ni(s) -2.48 0.07 -0.37; Ni(s) 0.21 -2.48 -0.21; Ni(s) -1.80 -4.02 0.25; Ni(s) 0.87 3.39 0.12; Ni(s) 3.30 0.96 0.11; H(l) -3.39 -0.56 0.89; H(l) -2.94 -2.95 0.89; H(l) -2.60 -5.20 0.95"}}, "notes": ["Ni(CH2CHCH2)(Cp)* is bound differently on the clean face (Ni to 3 Ni and 2 Si; C to 2 Ni; C to 1 Ni (×5)), so the two faces' values are of unlike states.", "The two faces' tops are bound in unlike ways, so their difference includes a change of path.", "In RPBE the reactant lies above the free molecule at this structure, so barriers and rates from that state mean little there."], "doubts": ["Some of these results are doubtful; see the notes after them."], "notes_on_the_results": {"doubts": ["Ni(CH2CHCH2)(Cp)* has a ring that lies on the surface, and holds its Ni by only one carbon, so it's well on the way to splitting.", "Ni(CH2CHCH2)(Cp)* on the clean face has a ring that lies on the slab, and holds its Ni by only one carbon, so it's well on the way to splitting."]}, "run_times": ["a search for a fragment's layers with the learned potential PET-MAD (97 atoms): 1,831 s on 16 vCPUs (AMD EPYC).", "anneals by molecular dynamics, and relaxations with a learned potential, and not DFT (80 atoms): 147 s on one shared H100.", "relaxations with a learned potential, and not DFT (80 atoms): 1 s on one shared H100.", "rev-vdW-DF2 relaxation of a slab in our DFT code, 5 runs (80 atoms): 53 to 144 s each on 16 vCPUs (AMD EPYC, Intel Xeon).", "rev-vdW-DF2 single point on a slab in our DFT code, with a search for lower electronic states, 3 runs (80 to 99 atoms): 20 to 427 s each on 16 vCPUs (AMD EPYC, Intel Xeon).", "a search for a fragment's poses with the learned potential PET-MAD (91 atoms): 1,487 s on 16 vCPUs (AMD EPYC).", "a search for a step's saddles with the learned potential PET-MAD, 2 runs (91 to 99 atoms): 1,383 to 2,571 s each on 16 vCPUs (AMD EPYC, Intel Xeon).", "a search for a fragment's poses among spectators with the learned potential PET-MAD (99 atoms): 1,160 s on 16 vCPUs (AMD EPYC).", "rev-vdW-DF2 search for a saddle and its ends in our DFT code, with the learned potential PET-MAD choosing the steps (99 atoms): 893 s on 16 vCPUs (Intel Xeon).", "r²SCAN+rVV10 single point on a slab in our DFT code, with a search for lower electronic states, 2 runs (80 to 99 atoms): 158 to 166 s each on 16 vCPUs (AMD EPYC, Intel Xeon).", "optB88-vdW single point on a slab in our DFT code, with a search for lower electronic states, 2 runs (80 to 99 atoms): 33 to 77 s each on 16 vCPUs (AMD EPYC, Intel Xeon).", "RPBE single point on a slab in our DFT code, with a search for lower electronic states, 2 runs (80 to 99 atoms): 43 to 46 s each on 16 vCPUs (AMD EPYC).", "rev-vdW-DF2 force constants of an adsorbate by finite differences in our DFT code, 4 runs (99 atoms): 452 to 812 s each on 16 vCPUs (AMD EPYC, Intel Xeon)."]}